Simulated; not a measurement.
{"formula": "K2CeYSe4", "space_group": "P2/m", "property": "band gap and magnetic moments under pressure", "method": {"name": "r²SCAN+rVV10, from cells of slightly less and more volume with the shape and atoms relaxed, at 0 K", "program": "dft", "known_error": "In our tests of r²SCAN on nine mostly stiff crystals without moments, the gap's dE/d ln V was on average 1.0 eV from the measured one and its dE/dP 7 meV per GPa, though a soft crystal's error per GPa can be many times that, and those tests say nothing of a magnet's slopes."}, "notes": ["The remaining notes are on the crystal's structure and ground state.", "r²SCAN leaves the 4f electron of trivalent Ce at the Fermi level, which can make an insulator a metal. A partly filled 4f shell has several states in r²SCAN, and a calculation can end in one that is up to 0.1 eV per atom above the lowest.", "r²SCAN+rVV10 can choose the wrong magnetic order, or give one to a crystal that really has none."], "caution": "The crystal's structure or ground state is in some doubt; see the notes after the results.", "structure": {"cell": {"a": 7.403, "b": 4.272, "c": 7.942, "beta": 108.06}, "sites": [["K", "1a", 0, 0, 0], ["K", "1e", 0.5, 0.5, 0], ["Ce", "1f", 0, 0.5, 0.5], ["Y", "1g", 0.5, 0, 0.5], ["Se", "2m", 0.2462, 0, 0.7125], ["Se", "2n", 0.2716, 0.5, 0.2909]], "relaxed_in": "r²SCAN+rVV10", "starting_structure": "a calculated one from the Alexandria database"}, "values": {"gap_slope_with_pressure_meV_per_GPa": -104, "gap_slope_with_log_volume_eV": 4.04, "least_direct_gap_slope_with_log_volume_eV": 4.04, "log_moment_slope_with_log_volume": 0.09, "hydrostatic_bulk_modulus_GPa": 39.0}, "ground_state": {"method": "r²SCAN+rVV10", "program": "dft", "energy_above_hull_meV_per_atom": 6, "band_gap_eV": 0.86, "magnetic_order": "ferromagnetic", "kind_of_order_is_decided_in_this_method": false}, "notes_on_the_results": {"notes": ["With 2% less and more volume (steps of 0.02 in ln V), and the shape and atoms relaxed, in the same magnetic order, the pressure changes by +0.82 and −0.74 GPa, which is a bulk modulus of 39.0 GPa. Each 1% of volume changes a by 0.28%, b by 0.29% and c by 0.42%, and the angles too.", "The r²SCAN+rVV10 gap changes by −82 meV when squeezed and by +80 meV when stretched, so dE/d ln V is 4.04 eV and dE/dP is −103.5 meV per GPa.", "The gap stays direct, so the least direct gap has nearly the same slope.", "The integral of the spin density's size, which is 0.15 μB per atom, changes by −0.17% when squeezed and by +0.17% when stretched, so d ln m/d ln V is 0.09. The net moment doesn't change.", "The remaining notes are on the crystal's structure and ground state.", "The magnetic order is undecided, since the lowest states are too close to rank with confidence.", "The gap depends on the order: in r²SCAN+rVV10 and on the same k-points, another state, with opposed spins and no net moment, has a gap that is 0.07 eV wider.", "Beside the open 4f shell of trivalent Ce, the gap in r²SCAN+rVV10 usually opens at the 4f levels, and one of this size was typically a third of HSE06's in our tests."]}, "run_times": {"this_property": ["r²SCAN+rVV10 relaxation in a fixed cell, 8 runs (8 atoms, 168 k-points, spin-polarised): from 26 s (1 step) to 2.3 min (3 steps) on 16 vCPUs, summing to 12 min.", "r²SCAN+rVV10 single point with band energies, 3 runs (8 atoms, 168 k-points, bands at 47 k-points, spin-polarised): 23 to 48 s each on 16 vCPUs, summing to 99 s.", "Together these used 3.7 vCPU-hours."]}}